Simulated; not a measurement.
{"formula": "Ti2Rh3Sn2", "space_group": "R3m", "property": "Mössbauer parameters", "of": {"nucleus": "119Sn"}, "method": {"name": "r²SCAN", "program": "dft", "known_error": "In our tests its isomer shifts missed 27 measured ones by 0.12 mm/s on average, and its splittings were typically a quarter off, and too large for tin(II)."}, "notes": ["The parameters are for atoms at rest. Velocities are for the γ ray of 23.87 keV. The splitting has the sign of eQVzz, for the excited level's tabulated quadrupole moment Q of −132 mb (Stone, IAEA, INDC(NDS)-0833, 2021). A site's number counts its element's sites in the structure's order.", "The hyperfine field rests on the calculated magnetic order, leaves out its orbital and dipolar parts, and isn't given as a value. At Sb in Pd₂MnSb it was 15% too large (Phys. Rev. C 13, OSTI 7362589).", "The isomer shift is against CaSnO₃ or SnO₂, from the density at the nucleus by a straight line that is fitted to the measured shifts of 27 sites. How well it ranks similar crystals hasn't been tested.", "Spin–orbit coupling is left out, which can move the gradients at and beside Sn. In our tests it moved some heavy elements' by next to nothing, and Bi's in Bi₂Se₃ by over half.", "The gradients are those of the magnetic state, whose order, uneven filling of the orbitals or slight distortion can give a site a gradient or an asymmetry that the structure's symmetry forbids.", "The remaining notes are on the crystal's structure and ground state.", "The magnetic orders were compared without spin–orbit coupling, which is strong on Rh, and can change which is lowest."], "caution": "The crystal's structure or ground state is in some doubt; see the notes after the results.", "values": {"sites": {"Sn1": {"isomer_shift_mm_per_s": 1.34, "quadrupole_splitting_mm_per_s": -0.75, "Vzz_1e21_V_per_m2": 8.99, "asymmetry": 0, "Vzz_axis": "along c (towards a neighbouring Rh)", "contact_hyperfine_field_T": null}, "Sn2": {"isomer_shift_mm_per_s": 1.48, "quadrupole_splitting_mm_per_s": 0.52, "Vzz_1e21_V_per_m2": -6.24, "asymmetry": 0, "Vzz_axis": "along c (towards a neighbouring Rh)", "contact_hyperfine_field_T": null}}, "mean_isomer_shift_mm_per_s": 1.41}, "structure": {"cell": {"a": 4.397, "c": 21.418}, "sites": [["Ti", "3a", 0, 0, 0], ["Ti", "3a", 0, 0, 0.4928], ["Rh", "3a", 0, 0, 0.1237], ["Rh", "3a", 0, 0, 0.6192], ["Rh", "3a", 0, 0, 0.8712], ["Sn", "3a", 0, 0, 0.2524], ["Sn", "3a", 0, 0, 0.7425]], "relaxed_in": "r²SCAN", "starting_structure": "a guess, made by putting other elements into another crystal's structure, and relaxing or resizing it with learned potentials"}, "ground_state": {"method": "r²SCAN", "program": "dft", "energy_above_hull_meV_per_atom": 0, "magnetic_order": "ferromagnetic"}, "notes_on_the_results": {"notes": ["At Sn1 the calculation gives a contact hyperfine field of +2.6 T, counted as positive along the crystal's net spin moment.", "At Sn2 the calculation gives a contact hyperfine field of +5.1 T, counted as positive along the crystal's net spin moment.", "By Löwdin's projections, Sn1's valence shell holds 1.33 s and 3.03 p electrons, of which the p orbital along the axis of Vzz holds 0.96 electrons, and the two across it 1.03 each on average; Sn2's valence shell holds 1.39 s and 3.07 p electrons, of which the p orbital along the axis of Vzz holds 1.05 electrons, and the two across it 1.01 each on average. These counts move charge from anions to cations, so they compare only between sites with like neighbours, and to about 0.03 electron. In our tests an imbalance of under 0.2 electron followed the gradient poorly. In a few test crystals an s electron was worth about +3.6 mm/s of shift, and a p electron −0.4.", "The remaining notes are on the crystal's structure and ground state.", "DFT often gives a metal weak moments that the real one lacks, so this one's may not be real."]}, "run_times": {"this_property": ["r²SCAN single point with electric field gradients, 2 runs (7 atoms, spin-polarised): 58 s (1,728 k-points) and 1.8 min (4,000 k-points) on 16 vCPUs (AMD EPYC).", "r²SCAN single point (7 atoms, 864 k-points, spin-polarised): 2.0 min on 4 vCPUs (AMD EPYC).", "Together these used 53 vCPU-minutes."]}}